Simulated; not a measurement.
{"formula": "La2MoO6", "space_group": "P2_1/c", "property": "a calculation that gave no result", "of": {"calculation": "a search for hops in a learned potential", "settings": {"ion": "O", "by": "vacancy"}}, "method": {"name": "a search for hops in a learned potential, for the crystal as relaxed in r²SCAN", "program": "UPET 0.3.1, and the DFT code"}, "notes": ["The remaining notes are on the crystal's structure and ground state.", "The gap in r²SCAN is typically 20 to 30% too narrow, by our tests."], "caution": "The crystal's structure or ground state is in some doubt; see the notes after the results.", "structure": {"cell": {"a": 5.565, "b": 6.258, "c": 9.153, "beta": 122.11}, "sites": [["La", "4e", 0.2842, 0.0862, 0.7507], ["Mo", "2a", 0, 0, 0], ["O", "4e", 0.094, 0.059, 0.2286], ["O", "4e", 0.2082, 0.7357, 0.0747], ["O", "4e", 0.3372, 0.1481, 0.0482]], "relaxed_in": "r²SCAN", "starting_structure": "a calculated one from the Materials Project"}, "ground_state": {"method": "r²SCAN", "program": "dft", "energy_above_hull_meV_per_atom": 92, "magnetic_order": "none"}, "notes_on_the_results": {"notes": ["No barrier is given for O by vacancies, since the search in the learned potential failed to reach the saddle of a hop that may decide the barrier, and a second search, in PET-OMat, gave no sound path either. So DFT had no sound path to calculate. The search ran in the learned potential PET-MAD, in a supercell of 72 atoms that repeats every 11.1 Å, with the crystal's lattice held. The vacancy and its saddles were then relaxed again in a cell of 288 atoms (16.8 Å), whose energies are given. The potential has no notion of charge. The vacancy is lowest at O2. It is 0.14 eV higher at O1. A plain vacancy at O3 isn't stable. Energies are counted from the vacancy's lowest form. The vacancy's lowest hops are one from O2 to O1, of 2.73 Å, with its saddle at 0.21 eV; one from O2 to O1, of 2.69 Å, at 0.22 eV; one from O2 to O2, in which 2 atoms move together, by 2.72 and 2.72 Å, at 0.74 eV; one from O2 to O2, of 3.85 Å, at 0.74 eV; one from O1 to O1, in which 2 atoms move, but not in step, by 3.66 and 3.09 Å, at 0.98 eV (1.88 in the smaller cell). Of 40 candidate hops, 32 were followed to a saddle. As the potential relaxes them, without DFT, the hops that it followed to a saddle cross the crystal in the (1 0 −2) plane at 0.98 eV, which fails a check and may be far off. That figure doesn't count as a value. Halfway along, and roughly relaxed by the potential in the smaller cell, one hop whose saddle wasn't reached lies at 0.32 eV. The search broke down there, so that is no result. The search was then repeated with PET-OMat as the potential. As the potential relaxes them, without DFT, the hops that it followed to a saddle cross the crystal in the (1 0 −2) plane at 1.24 eV, which is at best an upper limit. That figure doesn't count as a value. Halfway along, and roughly relaxed by the potential in the smaller cell, one hop whose saddle wasn't reached lies at 0.73 eV (though its saddle is probably over 1.18). The search broke down there, so that is no result. Its band had its highest image at 1.56 eV when given up, which is no result either. Every barrier, place, length and energy here, but the perfect crystal's, comes from structures that the learned potential relaxed and DFT didn't. Fixed settings of the search for hops, unless a run says otherwise: BFGS relaxes the defect's forms to 0.015 eV/Å or for 150 steps, whichever comes first. Each hop is first relaxed halfway along, in up to 5 of the roomiest ways past the atoms in between. Only hops that may bear on a barrier, and a few more, get a band, by one of those ways. Another way gets one only if its middle lies below that band's top, so a lower way can be missed. A band starts with 5 to 9 images between its ends, and has springs of 1 eV/Å² and the improved tangent. FIRE moves it to 0.3 eV/Å or for 25 steps, and then, with its top image climbing and looser limits for the others, to 0.04 eV/Å or for 80 steps. A band that passes a resting place is split there. A top image that hasn't settled is then moved on its own, by BFGS. A hop is given up if its ends relax to other places, if over 0.12 eV/Å is left on its top image, or if an atom jumps over 2.2 Å between images. In a larger cell BFGS relaxes each form and saddle to 0.01 eV/Å or for 110 steps, with a saddle kept from moving along its unstable mode, or along its band if none is found. It counts as lost there if its fastest atom's distance to one of its 4 nearest neighbours changes by over 0.3 Å. Any band still running 120 minutes into the search is stopped, and so is any relaxation at 180 minutes. Fixed settings of the denser bands in PET-MAD: up to 12 hops that still have no saddle, and may decide the easiest path or the barrier that was asked for, get such bands from two starts, and keep the lower. Those have 7 to 35 images between their ends, whatever number the run has set, and springs of 5 eV/Å². FIRE moves them whole for up to 250 steps, and only then do their top images climb, by BFGS. They are given up 220 minutes into the search, and in this potential the search's other two limits on time are 180 minutes longer than usual. Within one search, any second potential only recalculates the energies, with no atom moved, and its figures aren't given here.", "The remaining notes are on the crystal's structure and ground state.", "The crystal lies 92 meV per atom above another structure of this formula, one from the Materials Project in space group I4_1/acd."]}, "run_times": {"this_calculation": ["The learned potential PET-MAD, relaxations and nudged elastic bands for a vacancy's hops, then single points of the smaller cell in PET-OMat (71 atoms, at least 32 paths, minima and saddles relaxed again with 287 atoms): 4.4 h on 16 vCPUs (AMD EPYC).", "The learned potential PET-OMat, relaxations and nudged elastic bands for a vacancy's hops, then single points of the smaller cell in PET-MAD (71 atoms, at least 31 paths, minima and saddles relaxed again with 287 atoms): 4.2 h on 16 vCPUs (AMD EPYC).", "Together these used 137 vCPU-hours."]}}